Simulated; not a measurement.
{"fragment": "Ni(CH2CHCH2)2", "formula": "NiC6H10", "covered_by": "Si*, 14 in the cell, or 13.4 a nm²", "face": "δ-Ni₂Si(100)", "about": "Part of a network of reactions for the thermal atomic layer deposition of Ni2Si on itself. The slab was cut from the crystal at rev-vdW-DF2's lattice (a = 5.016, b = 3.715, c = 7.040 Å), and is 6.9 Å thick, with its lowest 44% of atoms held and Ni outermost. In rev-vdW-DF2 it had the lowest surface energy, by only 1 to 3%, of 57 endings of 9 low-index faces that aren't polar, each in its smallest cell, at chemical potentials midway between those of the film's equilibria with its two neighbouring solids. In rev-vdW-DF2's tests of this slab with Cl, CO and an adatom, a finer k-mesh than the energies' moved an energy of adsorption by up to 0.007 eV (0.5%), a wider cell (where the site was the same) by 0.009 eV (0.7%), and more held layers by 0.07 eV (5.0%), where the percentages are of those energies' mean size. The film is taken to be this form of the crystal, though it may grow in another, or be amorphous.", "method": "Plane-wave PAW DFT in our DFT code. rev-vdW-DF2 made the structures and vibrations, from starts that learned potentials proposed, and r²SCAN+rVV10, optB88-vdW and RPBE are single points on those structures. optB88-vdW is close kin to rev-vdW-DF2, so their agreement shows little. RPBE has no dispersion, so it binds large fragments too weakly, to the slab and to each other. A star marks what is adsorbed. Energies are electronic, with no zero-point energy unless they say so. PET-MAD ran with D3 dispersion. The slab is Ni48Si24, with its lowest 32 atoms held, in a cell of 1.05 nm² by 27.5 Å, with a dipole correction. Its k-mesh is 2×2 shifted for structures and 3×3 for energies, which are extrapolated from a Gaussian smearing of 0.2 eV. Each energy had a search for lower electronic states. rev-vdW-DF2's also tested for a magnet, and the other methods have spin only where it found one. In a bond or a structure the slab's atoms are marked (s) and the layer's (l), and z is from the slab's highest atom under the layer alone. Atoms count as bonded within 1.22 times the sum of their covalent radii plus 0.1 Å, and hollows of different stacking aren't told apart. Wavenumbers are with the slab held still, so by the reduced mass the stretch of a bond to one of its atoms is too low, by up to about half where that atom is much the lighter. The layer is held still too, so the stretch of a heavy atom's bond to one of its light atoms can be several times too low. The layer serves as the surface. Its atoms stay near their places in the lowest arrangement found in which all touch the slab, and none of the slab's moves by over about 1.8 Å. Each energy is taken against that layer alone. Whatever the equation names is added to the whole layer. Whether such a layer would form, or last at a process's temperature, isn't tested here.", "the_layer_alone_in_rev-vdW-DF2": {"copies_by_their_bonds": {"Si to 2 Ni": 4, "Si to 3 Ni and 2 Si": 4, "Si to 2 Ni and 1 Si": 2, "Si to 3 Ni and 1 Si": 2, "Si to 1 Ni": 2}, "contacts_of_bonding_length_between_copies": {"Si–Si": 18}}, "known_errors": ["Against 9 binding energies of H, O and small molecules on Ru, Rh and Ir, derived from measurements, the mean absolute error was 0.33 eV (29% of the mean size) in rev-vdW-DF2, 0.49 (43%) in r²SCAN+rVV10, 0.33 (29%) in optB88-vdW and 0.29 (25%) in RPBE. In rev-vdW-DF2, all of them were too strong. RPBE's error is mostly that of NH₃ and two alkanes, which it binds too weakly or not at all. In rev-vdW-DF2, 7 differences between them of over 0.2 eV (0.61 on average) were 25% off, and 100% had the right sign. So rev-vdW-DF2 missed our pass mark (0.2 eV and 25%, with differences under 50% off and 85% right in sign). Trends between faces are barely tested. No measured case had a halogen, a precursor or a large ligand, or was on Mo or a compound.", "In all 26 whole reactions that were checked against tabulated enthalpies (of metal halides, carbonyls and RuO₄), all four methods put the way from the gaseous precursor to the film too far uphill, by a mean 1.6 to 1.9 eV a molecule (47% to 57% of the mean size). Their spread doesn't show this error, and how it's shared among the steps is unknown.", "That check is of clean faces. Among spectators only two values were checked, water's binding among O on Ru and CO's barrier to burning among O on Rh (with 0.44 of a layer, against the measured 0.5), and the mean absolute error was 0.18 eV (20% of the mean size) in rev-vdW-DF2, 0.33 (37%) in r²SCAN+rVV10, 0.18 (21%) in optB88-vdW and 0.27 (30%) in RPBE. These are too few for a pass.", "A lower arrangement may exist. A fragment that is no step's reactant has seldom had such a start.", "Of 161 random states and tops on covered faces, a search twice as long from another seed found one lower by over 0.1 eV for 29 (18%), by 1.12 eV at most, and only a higher one for 25. It found one for 1 of the 2 that had none.", "In 14 random cases with no spin in the narrower cells, VASP's r²SCAN+rVV10 gave the saddles' heights over their two ends within 0.008 eV of this program's on average (1.0% of their mean size), and 0.04 eV at worst."], "search": "The learned potential PET-MAD relaxed 112 starts, and then 96 changes to the lowest. The starts brought the free molecule down onto the layer, and as that could bond its centre to the surface, 72 more were docked. Another learned potential relaxed the lowest again, with more starts. DFT relaxed 7 of the proposed structures. The given state is from one that was taken from the path of a step.", "reaction": "Ni(CH2CHCH2)2(g) → Ni(CH2CHCH2)2*", "its_energy_eV": {"covered": {"rev-vdW-DF2": -2.93, "r²SCAN+rVV10": -3.51, "optB88-vdW": -2.85, "RPBE": -1.82, "range": "1.69 eV, 61% of their mean size (0.66 eV without RPBE)", "signs": "agree"}, "clean": {"rev-vdW-DF2": -3.05, "r²SCAN+rVV10": -3.36, "optB88-vdW": -2.93, "RPBE": -1.37}}, "rise_from_the_clean_face_eV": {"rev-vdW-DF2": 0.12, "r²SCAN+rVV10": -0.15, "optB88-vdW": 0.08, "RPBE": -0.45, "range": "0.57 eV, 285% of their mean size (0.27 eV without RPBE)", "signs": "differ"}, "in_rev-vdW-DF2": {"bonded": "Ni to 2 Si; C to 1 Si (×2)", "bonded_on_the_clean_face": "Ni to 3 Ni and 2 Si; C to 1 Ni (×4); C to 2 Ni; H to 1 Ni", "bonds_to_the_slab_Å": {"Ni1–Si(l)": [2.29, 2.29], "C7–Si(l)": [1.91], "C15–Si(l)": [1.9]}, "own_bonds_Å": {"Ni1–C2": 2.09, "Ni1–C5": 2.22, "C2–C5": 1.39, "C5–C7": 1.51, "Ni1–C10": 2.05, "Ni1–C13": 2.18, "C10–C13": 1.39, "C13–C15": 1.51}, "bader_charge_e": -1.32, "bader_charges_e": {"Ni1": 0.12, "C2": -0.12, "C5": -0.08, "C7": -0.62, "C10": -0.13, "C13": -0.09, "C15": -0.65}, "work_function_eV": {"the_layer_alone": 4.92, "with_it": 3.85}, "structure_Å": "Ni1 0.00 0.00 3.61; C2 1.59 -0.25 4.94; H3 2.37 0.50 4.75; H4 1.13 -0.20 5.93; C5 1.59 -1.43 4.21; H6 0.94 -2.24 4.56; C7 2.70 -1.86 3.29; H8 3.06 -2.86 3.58; H9 3.56 -1.16 3.37; C10 -0.83 1.16 5.08; H11 -0.19 2.00 5.35; H12 -1.01 0.43 5.87; C13 -1.73 1.27 4.03; H14 -2.56 0.56 3.99; C15 -1.97 2.56 3.28; H16 -2.94 2.97 3.60; H17 -1.19 3.30 3.51; Si(l) -1.24 -1.35 2.24; Si(l) 0.64 -0.03 1.42; Si(l) 2.20 -1.88 1.44; Si(l) -1.99 2.33 1.40"}, "notes": ["Ni(CH2CHCH2)2* is bound differently on the clean face (Ni to 3 Ni and 2 Si; C to 1 Ni (×4); C to 2 Ni; H to 1 Ni), so the two faces' values are of unlike states."], "doubts": ["Some of these results are doubtful; see the notes after them."], "notes_on_the_results": {"doubts": ["Ni(CH2CHCH2)2* moves an atom of the slab or the layer by 0.91 Å, so it doesn't simply lie on the face as that was cut."]}, "run_times": ["a search for a fragment's layers with the learned potential PET-MAD (97 atoms): 3,870 s on 16 vCPUs (AMD EPYC).", "anneals by molecular dynamics, and relaxations with a learned potential, and not DFT (86 atoms): 100 s on one shared H100.", "relaxations with a learned potential, and not DFT, 2 runs (86 to 103 atoms): 1 to 15 s each on one shared H100.", "rev-vdW-DF2 relaxation of a slab in our DFT code, 12 runs (86 to 103 atoms): 56 to 748 s each on 16 vCPUs (AMD EPYC, Intel Xeon).", "rev-vdW-DF2 single point on a slab in our DFT code, with a search for lower electronic states, 4 runs (86 to 103 atoms): 29 to 799 s each on 16 vCPUs (AMD EPYC, Intel Xeon).", "a search for a fragment's poses with the learned potential PET-MAD (103 atoms): 1,787 s on 16 vCPUs (AMD EPYC).", "r²SCAN+rVV10 single point on a slab in our DFT code, with a search for lower electronic states, 2 runs (86 to 103 atoms): 120 to 289 s each on 16 vCPUs (AMD EPYC).", "optB88-vdW single point on a slab in our DFT code, with a search for lower electronic states, 2 runs (86 to 103 atoms): 101 to 109 s each on 16 vCPUs (Intel Xeon).", "RPBE single point on a slab in our DFT code, with a search for lower electronic states, 2 runs (86 to 103 atoms): 68 to 96 s each on 16 vCPUs (Intel Xeon).", "rev-vdW-DF2 force constants of an adsorbate by finite differences in our DFT code, 3 runs (103 atoms): 800 to 1,610 s each on 16 vCPUs (Intel Xeon)."]}